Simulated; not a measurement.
{"formula": "SrAgP", "space_group": "P-6m2", "property": "relaxed structure and formation energy", "method": {"name": "r²SCAN", "program": "dft", "known_error": "On compounds other than oxides and halides in our tests, it missed measured formation enthalpies by 0.06 eV per atom and volumes by 1.6% on average. Its competing phases and elements may have used any of our builds. Put on one zero, their energies agreed within 0.13 meV per atom in nine of ten, but about one magnetic run in fifty ended in another state."}, "notes": ["A learned potential took the relaxation's first steps, and DFT finished it. No distortion of lower symmetry was looked for, except any that an order of spins or orbitals brings, so the crystal may be unstable against one.", "The hull is built from a list of measured and predicted phases of these elements, in the same method. Most of those were relaxed by a learned potential and then loosely by DFT, which in a few left the potential's cell as it was.", "In our tests the cohesive energies of 22 transition metals missed by 0.4 eV per atom on average, and a compound carries its elements' errors in proportion.", "The states at the Fermi level are averaged over about 0.1 eV.", "The formation energy is relative to fcc Sr (ferromagnetic in r²SCAN, unlike the real metal; the moments lower that metal by about 8 meV per Sr atom), fcc Ag and black P (measured enthalpies usually start from red P or else from white P, which lies higher)."], "structure": {"cell": {"a": 4.364, "c": 4.296}, "sites": [["Sr", "1a", 0, 0, 0], ["Ag", "1d", "1/3", "2/3", 0.5], ["P", "1f", "2/3", "1/3", 0.5]], "relaxed_in": "r²SCAN", "before_relaxation": {"source": "a calculated one from the Alexandria database", "space_group": "P-6m2", "cell": {"a": 4.383, "c": 4.329}, "sites": [["Sr", "1a", 0, 0, 0], ["Ag", "1d", "1/3", "2/3", 0.5], ["P", "1f", "2/3", "1/3", 0.5]]}}, "values": {"formation_energy_eV_per_atom": -0.845, "energy_above_hull_meV_per_atom": 45, "cohesive_energy_eV_per_atom": 3.53, "band_gap_eV": 0.0, "states_at_fermi_level_per_eV_per_atom": 0.1, "unenhanced_sommerfeld_coefficient_mJ_per_K2_per_mol_of_atoms": 0.23, "density_g_per_cm3": 5.31, "volume_Å3_per_atom": 23.61, "magnetic_order": "none", "dimensions_of_bonding": 3, "is_polar": false, "nearest_neighbours_Å": {"Ag–P": 2.52, "Sr–P": 3.31}, "neighbours": {"Sr": "6 P at 3.31 Å and 6 Ag at 3.31 Å [SrP₆ trigonal prism]", "Ag": "3 P at 2.52 Å [AgP₃ trigonal plane]", "P": "3 Ag at 2.52 Å and 6 Sr at 3.31 Å"}, "lowest_mixture_of_other_formulas": [{"formula": "SrP", "space_group": "P-62m", "share_of_atoms": 0.667, "formation_energy_eV_per_atom": -1.251, "structure_is_from": "the Materials Project"}, {"formula": "Ag", "share_of_atoms": 0.333}], "energy_above_that_mixture_meV_per_atom": -11}, "measured": ["Measured on SrAgP (P63/mmc): volume 23.09 Å³/atom (diffraction)."], "notes_on_the_results": {"notes": ["Through its 6 P, Sr shares faces with 2 Sr, edges with 6 Sr and 6 Ag, and corners with 12 Sr (Sr–P–Sr 135°) and 6 Ag. Through its 3 P, Ag shares edges with 6 Sr, and corners with 6 Sr and 6 Ag (Ag–P–Ag 120°).", "The crystal lies 45 meV per atom above another structure of this formula, a measured one (COD 7209350) in space group P6_3/mmc. That structure has a formation energy of −0.890 eV per atom and 23.4 Å³ per atom, and is listed with 6 atoms in its primitive cell. On its own mesh of k-points, that structure's gap is 0.6 eV in r²SCAN (a full calculation, which looks between those k-points, may find it up to 1 eV narrower, or closed).", "No lower state came from starting with parallel spins.", "It has no gap, as the valence and conduction bands overlap, by at least 0.27 eV."]}, "run_times": {"relaxation_and_ground_state": ["The learned potential PET-MAD, first guess at the structure, which DFT may not use (3 atoms): 15 s on 4 vCPUs (Intel Xeon).", "r²SCAN single point, 4 runs (3 atoms): from 7 s (8×8×8 k-mesh, light settings) to 10 s (8×8×8 k-mesh, spin-polarised, light settings) on 4 vCPUs (Intel Xeon), summing to 36 s.", "r²SCAN relaxation (3 atoms, 9×9×9 k-mesh, 5 steps): 15 s on 4 vCPUs (Intel Xeon).", "r²SCAN relaxation (3 atoms, 3,600 k-points, 4 steps): 11 s on 16 vCPUs (Intel Xeon).", "r²SCAN single point with band energies, 4 runs (3 atoms, 9×9×9 k-mesh): from 7 s (bands at 10 k-points) to 19 s (bands at 748 k-points) on 4 vCPUs (Intel Xeon), summing to 46 s.", "Together these used 10 vCPU-minutes."]}}